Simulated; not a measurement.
{"property": "binding energies and charge levels of a defect pair", "host": "cuprite Cu₂O", "formula": "Cu2O", "space_group": "Pn-3m", "defect": "N on a site of O next to N on a site of O", "symbol": "N_O–N_O", "method": "The defects' values and the gaps are calculated by DFT, and not measured. The main ones are the hybrid HSE06's, with r²SCAN's beside them where those were obtained. The program is the DFT code (and for some runs version 0.2.0), a plane-wave PAW code, at 420 eV, with one mean-value k-point in each supercell. In every functional the cell is held at r²SCAN's lattice, and the host's sites and the distances between them are r²SCAN's. At each charge r²SCAN relaxed many starts in the small cell (sites, bonds made or broken, spins and random moves), and the best of those in the main cell. HSE06 then relaxed the best few at the charges that might be stable, with further starts where a carrier might settle on one atom. Charged cells have Kumagai and Oba's correction (Phys. Rev. B 89, 195205), by our own code, with the static permittivity. Band edges are the perfect crystal's in the same functional, a hybrid's from a coarse mesh plus r²SCAN's change to a fine one, and they aren't shifted to the measured gap. As a check of the size, r²SCAN's lowest structures were relaxed again in the large cell. There is no spin–orbit coupling, dispersion term or vibrational energy. Each run's spin is collinear and fixed. Open shells with no net spin were tried only on dangling bonds in a covalent crystal, or where some moments had turned over by themselves. Holes on separate anions were mostly tried only with parallel spins, so their net spin is undecided.", "known_error": "Against 60 measured levels of pairs, most of them in Si and none a deep one in an oxide, this method's HSE06 missed by 0.09 eV on average and by at most 0.42, so close levels or spins may be in the wrong order, and 14 of the 60 came out metastable or at or beyond a band's edge. Against 18 measured binding energies HSE06 missed by 0.21 eV on average and by at most 0.74, nearly always binding too strongly. Other functionals' values weren't checked against measurements. Levels in wide-gap oxides and nitrides are probably less sure, since they move with the share of exact exchange. The large cell moved about 95% of r²SCAN's levels and bindings by 0.09 eV or less, though it tends to move a layered host's further. Searching 61 defects again, with three times the random moves, found a lower state in HSE06 for 5 of them, by 0.2 to 0.5 eV, and at 7 of 183 stable charges.", "definitions": "The two parts are nearest neighbours of their kinds of site, and an interstitial lies beside its partner or on an atom beside it. A binding energy is the separate parts' energy less the pair's, so it's positive where they attract. At a fixed charge the parts share it in the cheapest way that their counted states allow, which may leave a hole (h⁺) or an electron (e⁻) to the crystal. At a given Fermi level each has its own stable charge, and electrons come and go at that level. A neutral defect is the lowest of its neutral state and its charged ones with their carriers given to the crystal, at the band's edge or self-trapped. Each charge has the lowest sites, shape and spin that were found for it, so a level may join states on unlike sites. Levels are thermodynamic. Stable charges, structures and unlabelled values are HSE06's. A level at or just beyond an edge is of a localised state, and may lie inside the real gap, above all where HSE06's is too narrow. Another functional's values are for the same charges, from its own valence band, and may lie outside its own gap. They're left out where no such state was obtained in it, or its lowest isn't counted. A state isn't counted if a carrier has over 30% of its weight spread on the far half of the atoms, so shallow, hydrogen-like levels are missing, and such a donor or acceptor shows as charged across the gap. Nor is one in which the host breaks down at an extreme charge, by joining its anions with more holes than the parts bring or by further atoms leaving their sites, though most that have a milder charge's shape do count, as do most pairs with v_O at +2. Such states weren't searched in full. A state's energy is its cell's less the perfect cell's, with its electrons exchanged at the valence band's top and no reservoir for its atoms. Its nearest atoms are in Å from its middle. An atom's moment is the spin in its share of the cell, which can be a neighbour's dangling bond's. A small v is a vacancy.", "notes_with_values_in_HSE06_unless_they_name_another_method": ["Some of these results are doubtful; see the notes after them."], "band_gap_eV": {"HSE06": 2.03, "r2SCAN": 0.79}, "binding_energies": {"at_fixed_charge": [{"reaction": "N_O(0) + N_O(+1) → N_O–N_O(+1)", "binding_eV": {"HSE06": 0.19}}, {"reaction": "N_O(0) + N_O(0) → N_O–N_O(0)", "binding_eV": {"HSE06": 0.14, "r2SCAN": 0.12, "r2SCAN_in_the_large_cell": 0.12}}, {"reaction": "N_O(-1) + N_O(0) → N_O–N_O(-1)", "binding_eV": {"HSE06": 0.24, "r2SCAN": 0.07, "r2SCAN_in_the_large_cell": 0.1}}, {"reaction": "N_O(-1) + N_O(-1) → N_O–N_O(-2)", "binding_eV": {"HSE06": -0.39, "r2SCAN": -0.36, "r2SCAN_in_the_large_cell": -0.36}}], "by_fermi_level_in_HSE06": [{"fermi_level": "the valence band's top", "reaction": "N_O(+1) + N_O(+1) + e⁻ → N_O–N_O(+1)", "binding_eV": {"HSE06": 0.15}}, {"fermi_level": "mid-gap", "reaction": "N_O(-1) + N_O(-1) → N_O–N_O(-1) + e⁻", "binding_eV": {"HSE06": -0.16}}, {"fermi_level": "the conduction band's bottom", "reaction": "N_O(-1) + N_O(-1) → N_O–N_O(-2)", "binding_eV": {"HSE06": -0.39}}], "between_neutral_defects_in_HSE06": {"binding_eV": {"HSE06": 0.14}, "with_their_carriers_in_the_crystal": []}}, "stable_charges_in_HSE06": [1, 0, -1, -2], "charge_transition_levels": [{"transition": "(+1/0)", "above_valence_band_eV": {"HSE06": 0.1}, "below_conduction_band_in_HSE06_eV": 1.93}, {"transition": "(0/-1)", "above_valence_band_eV": {"HSE06": 0.52, "r2SCAN": 0.3, "r2SCAN_in_the_large_cell": 0.25}, "below_conduction_band_in_HSE06_eV": 1.51}, {"transition": "(-1/-2)", "above_valence_band_eV": {"HSE06": 1.24, "r2SCAN": 0.68, "r2SCAN_in_the_large_cell": 0.69}, "below_conduction_band_in_HSE06_eV": 0.79}], "parts_alone": {"N_O": {"stable_charges_in_HSE06": [1, 0, -1], "charge_transition_levels": [{"transition": "(+1/0)", "above_valence_band_eV": {"HSE06": 0.04}, "below_conduction_band_in_HSE06_eV": 1.99}, {"transition": "(0/-1)", "above_valence_band_eV": {"HSE06": 0.62, "r2SCAN": 0.25, "r2SCAN_in_the_large_cell": 0.23}, "below_conduction_band_in_HSE06_eV": 1.41}]}}, "states": [{"method": "HSE06", "charge": 2, "stable_for_fermi_levels_eV": null, "net_spin_μB": 0, "structure": "One N lies on a 4-fold site of O, with 4 Cu at 1.80 to 1.81 Å. One N lies on a 4-fold site of O, with 4 Cu at 1.80 to 1.81 Å. Those two atoms are 3.62 Å apart.", "energy_eV": {"HSE06": 368.705}, "of_which_Kumagai_Oba_correction_eV": 0.408}, {"method": "HSE06", "charge": 1, "stable_for_fermi_levels_eV": [0.0, 0.1], "net_spin_μB": 3, "structure": "One N lies on a 4-fold site of O, with 4 Cu at 1.80 to 1.81 Å. One N lies on a 4-fold site of O, with 4 Cu at 1.80 to 1.81 Å. Those two atoms are 4.15 Å apart. Its largest moments, in μB, are 0.27 on Cu, 0.27 on Cu, 0.24 on N, 0.24 on N, 0.19 on Cu and 0.19 on Cu.", "energy_eV": {"HSE06": 367.928}, "of_which_Kumagai_Oba_correction_eV": 0.157, "nearest_atoms": ["N 2.08 0.00 0.00", "N -2.08 0.00 0.00", "Cu -1.00 -1.02 -1.02", "Cu 1.02 -1.04 1.02", "Cu 1.02 1.04 -1.02", "Cu -0.99 1.02 1.01", "Cu -3.10 1.06 -1.05", "Cu 3.13 1.03 1.04", "Cu -3.10 -1.06 1.04", "Cu 3.13 -1.04 -1.04"], "next_state_found": {"method": "HSE06", "higher_by_eV": {"HSE06": 0.08}, "net_spin_μB": 1, "structure": "One N lies on a 4-fold site of O, with 4 Cu at 1.80 to 1.81 Å. One N lies on a 4-fold site of O, with 4 Cu at 1.80 to 1.81 Å. Those two atoms are 4.06 Å apart. Its largest moments, in μB, are 0.25 on N, 0.24 on Cu, 0.23 on Cu, -0.15 on Cu, 0.14 on Cu and 0.14 on Cu."}}, {"method": "HSE06", "charge": 0, "stable_for_fermi_levels_eV": [0.1, 0.52], "net_spin_μB": 2, "structure": "One N lies on a 4-fold site of O, with 4 Cu at 1.80 to 1.81 Å. One N lies on a 4-fold site of O, with 4 Cu at 1.80 to 1.81 Å. Those two atoms are 4.16 Å apart. Its largest moments, in μB, are 0.27 on Cu, 0.27 on Cu, 0.22 on N, 0.14 on N, 0.14 on Cu and 0.14 on Cu.", "energy_eV": {"HSE06": 368.027}, "of_which_Kumagai_Oba_correction_eV": 0, "nearest_atoms": ["N -2.08 0.00 0.00", "N 2.08 0.00 0.00", "Cu 1.03 1.04 -1.03", "Cu 1.03 -1.04 1.03", "Cu -1.00 -1.01 -1.02", "Cu -1.00 1.02 1.02", "Cu -3.11 1.06 -1.04", "Cu -3.12 -1.06 1.04", "Cu 3.11 1.05 1.05", "Cu 3.11 -1.05 -1.05"], "next_state_found": {"method": "HSE06", "higher_by_eV": {"HSE06": 0.04}, "net_spin_μB": 0, "structure": "One N lies on a 4-fold site of O, with 4 Cu at 1.79 to 1.81 Å. One N lies on a 4-fold site of O, with 4 Cu at 1.79 to 1.81 Å. Those two atoms are 4.01 Å apart."}}, {"method": "HSE06", "charge": -1, "stable_for_fermi_levels_eV": [0.52, 1.24], "net_spin_μB": 1, "structure": "One N lies on a 4-fold site of O, with 4 Cu at 1.80 to 1.81 Å. One N lies on a 4-fold site of O, with 4 Cu at 1.80 to 1.81 Å. Those two atoms are 4.09 Å apart. Its largest moments, in μB, are 0.17 on Cu, 0.17 on Cu, 0.12 on N, 0.12 on N, 0.12 on Cu and 0.12 on Cu.", "energy_eV": {"HSE06": 368.547}, "of_which_Kumagai_Oba_correction_eV": 0.184, "nearest_atoms": ["N 0.00 2.05 0.02", "N 0.00 -2.05 -0.02", "Cu 1.02 0.98 -1.00", "Cu 1.02 -0.98 1.01", "Cu -1.03 -0.98 -1.05", "Cu -1.03 0.98 1.05", "Cu 1.05 -3.10 -1.05", "Cu 1.05 3.10 1.06", "Cu -1.04 3.08 -1.05", "Cu -1.03 -3.08 1.05"], "next_state_found": {"method": "HSE06", "higher_by_eV": {"HSE06": 0.06}, "net_spin_μB": 1, "structure": "One N lies on a 4-fold site of O, with 4 Cu at 1.80 to 1.81 Å. One N lies on a 4-fold site of O, with 4 Cu at 1.80 to 1.81 Å. Those two atoms are 3.51 Å apart. Its largest moments, in μB, are 0.17 on Cu, 0.14 on N, 0.14 on N, 0.14 on Cu and 0.10 on Cu."}}, {"method": "HSE06", "charge": -2, "stable_for_fermi_levels_eV": [1.24, 2.03], "net_spin_μB": 0, "structure": "One N lies on a 4-fold site of O, with 4 Cu at 1.81 to 1.82 Å. One N lies on a 4-fold site of O, with 4 Cu at 1.81 to 1.82 Å. Those two atoms are 4.32 Å apart.", "energy_eV": {"HSE06": 369.789}, "of_which_Kumagai_Oba_correction_eV": 0.744, "nearest_atoms": ["N 0.00 2.16 0.00", "N 0.00 -2.16 0.00", "Cu -1.04 3.19 -1.05", "Cu 1.05 -3.20 -1.05", "Cu -1.04 -3.19 1.05", "Cu 1.05 3.20 1.05", "Cu 1.04 -1.11 1.04", "Cu 1.04 1.10 -1.04", "Cu -1.04 1.10 1.05", "Cu -1.04 -1.10 -1.05"], "next_state_found": {"method": "HSE06", "higher_by_eV": {"HSE06": 0.08}, "net_spin_μB": 0, "structure": "One N lies on a 4-fold site of O, with 4 Cu at 1.80 to 1.81 Å. One N lies on a 4-fold site of O, with 4 Cu at 1.80 to 1.81 Å. Those two atoms are 3.90 Å apart."}}], "search": {"charges_tried": [-4, -3, -2, -1, 0, 1, 2, 3, 4], "r2SCAN_relaxations_in_the_small_cell": 463, "r2SCAN_relaxations_in_the_main_cell": 34, "HSE06_relaxations": 13}, "host_crystal": {"lattice": "relaxed in r²SCAN", "primitive_cell_Å": ["4.2457 0.0000 0.0000", "0.0000 4.2457 0.0000", "0.0000 0.0000 4.2457"], "atoms_Å": ["Cu 0.0000 0.0000 0.0000", "Cu 0.0000 2.1228 2.1228", "Cu 2.1228 2.1228 0.0000", "Cu 2.1228 0.0000 2.1228", "O 1.0614 1.0614 1.0614", "O 3.1842 3.1842 3.1842"], "static_permittivity_in_r2SCAN_xx_yy_zz": [9.2, 9.2, 9.2], "supercells": {"small": {"atoms": 72, "nearest_image_Å": 10.4}, "main": {"atoms": 120, "nearest_image_Å": 12.7, "matrix": [[-2, 1, 2], [2, -2, 1], [2, 1, 2]], "k_point": [0.23, -0.23, 0.25]}, "large": {"atoms": 240, "nearest_image_Å": 15.9}}}, "notes_on_the_results": {"notes_with_values_in_HSE06_unless_they_name_another_method": ["N_O–N_O(+1) has another spin within 0.1 eV, so its spin is undecided.", "N_O–N_O(0) has another spin within 0.1 eV, so its spin is undecided."]}, "run_times": ["search of many r²SCAN relaxations, four at a time, in the small cell, 10 runs (72 atoms): 859 to 3,418 s each on 16 vCPUs (AMD EPYC, Intel Xeon).", "r²SCAN relaxation, in the main cell, 35 runs: 57 to 320 s each on 8 vCPUs (AMD EPYC, Intel Xeon).", "HSE06 band edges, in the primitive cell (6 atoms): 10 s on 32 vCPUs (AMD EPYC).", "r²SCAN band edges, in the primitive cell, 2 runs (6 atoms): 4 to 7 s each on 32 vCPUs (AMD EPYC).", "HSE06 relaxation, in the main cell, 14 runs: 5 to 27 s each on one H100.", "r²SCAN relaxation, in the large cell, 5 runs: 5 to 10 s each on one H100."]}